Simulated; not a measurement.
{"material": "amorphous Sc₀.₈Ta₀.₂O₁.₇ on GaN", "family": "amorphous insulators on GaN and silicon carbide", "design": {"channel": "GaN", "host": "Sc", "guest": "Ta", "share": 0.2, "nitrogen": 0}, "what": "one periodic stack of amorphous Sc₀.₈Ta₀.₂O₁.₇ and GaN(0001), with two interfaces", "formula": "Ga120Sc32Ta8H18N120O77", "method": "Quenched from the melt with the learned potential PET-MAD, and partly relaxed in r²SCAN with the channel's inner planes held. The barriers use this stack's line-up, HSE06 edges for the channel, and dielectric-dependent PBE0 edges for the vibrating glass. The channel is two mirrored halves, whose backs are capped with hydrogen and face each other across a gap.", "check_against_measurements": {"summary": "Barriers for holes were compared with 18 photoemission values from three groups, mostly of simple oxides on GaN. A change of insulator within one group's values was 0.63 eV off, against 1.03 eV for predicting no change, but among the metal oxides alone it was hardly better than predicting no change. Barriers for electrons failed the same check (1.6 eV off, no better than no change), and oxynitrides, the interface's own dipole and the other properties are unchecked.", "properties": {"barrier for holes": {"bar": "missed, with an error in a change of 0.63 eV, where 0.5 was allowed and predicting no change gives 1.03", "least_change_taken_as_resolved": "0.65 eV"}}, "failed": {"barrier for electrons": "an error in a change of 1.63 eV, against a bar of 0.50 and 1.60 for predicting no change"}}, "known_limit": "Against 12 measured cases on GaN and SiC, ten of this method's conduction edges were within about 0.8 eV, as often high as low. MgO's was about 3 eV too low, and that of an oxide of Al and Ti 1.5 eV too high. So a change in the barrier for electrons between insulators was no better than predicting none.", "caveats": ["By our own rule, a cell is partly crystallised if its cations' strongest Bragg peak is over half a perfect crystal's. Glassy ones have 0.15 to 0.4 of it, and some lie between.", "The hybrid's gaps of these glasses can miss those of real films by about 2 eV either way. Silica's is 9.9 eV against a measured 8.9 (Afanas'ev and Stesmans, 2000), and MgO's barriers on GaN are 2.3 eV for holes and 0.1 for electrons, against a measured 1.2 and 2.8 (Supardan and colleagues, 2019)."], "quench_ps": 13.8, "partly_crystallised": false, "strongest_bragg_peak_of_the_cations": 0.496, "barriers_ev": {"electrons": 1.517, "holes": 1.101}, "r2scan_gap_at_one_k_point_ev": 2.197, "largest_force_left_ev_angstrom": 0.049, "structure_from_learned_potential": {"lattice_angstrom": [[9.567, 5.524, 0.0], [-9.567, 5.524, 0.0], [0.0, 0.0, 46.323]], "sites_fractional": [["Ga", 0.003, 0.5011, 0.6038], ["Ga", 0.1686, 0.8339, 0.605], ["Ga", 0.0008, 0.0003, 0.6068], ["Ga", 0.1679, 0.3321, 0.6061], ["Ga", 0.3357, 0.6673, 0.6071], ["Ga", 0.3343, 0.1674, 0.605], ["Ga", 0.5015, 0.4986, 0.6067], ["Ga", 0.6673, 0.8336, 0.6071], ["Ga", 0.5039, 0.9982, 0.6053], ["Ga", 0.6703, 0.336, 0.6044], ["Ga", 0.8356, 0.6672, 0.6048], ["Ga", 0.8359, 0.1647, 0.6063], ["N", 0.171, 0.6688, 0.5915], ["N", 0.3364, 0.0004, 0.5921], ["N", 0.1672, 0.1664, 0.5919], ["N", 0.3346, 0.4989, 0.5926], ["N", 0.5006, 0.8314, 0.5918], ["N", 0.5006, 0.3335, 0.5914], ["N", 0.6676, 0.6663, 0.5927], ["N", 0.8343, 0.9978, 0.5921], ["N", 0.6711, 0.1676, 0.5919], ["N", 0.8367, 0.5014, 0.5909], ["N", 0.0014, 0.8351, 0.5919], ["N", 0.0013, 0.3323, 0.5922], ["Ga", 0.1681, 0.6674, 0.5496], ["Ga", 0.334, 0.0001, 0.5498], ["Ga", 0.1665, 0.1665, 0.5498], ["Ga", 0.3336, 0.5, 0.5503], ["Ga", 0.5, 0.8327, 0.5499], ["Ga", 0.4998, 0.3337, 0.5495], ["Ga", 0.6664, 0.6667, 0.5502], ["Ga", 0.8333, 0.9993, 0.5501], ["Ga", 0.6676, 0.1667, 0.5498], ["Ga", 0.8337, 0.5002, 0.5491], ["Ga", 0.0002, 0.834, 0.5497], ["Ga", 0.0, 0.3326, 0.5498], ["N", 0.0, 0.5, 0.5358], ["N", 0.1667, 0.8333, 0.5358], ["N", 0.0, 0.0, 0.5358], ["N", 0.1667, 0.3333, 0.5358], ["N", 0.3333, 0.6667, 0.5358], ["N", 0.3333, 0.1667, 0.5358], ["N", 0.5, 0.5, 0.5358], ["N", 0.6667, 0.8333, 0.5358], ["N", 0.5, 0.0, 0.5358], ["N", 0.6667, 0.3333, 0.5358], ["N", 0.8333, 0.6667, 0.5358], ["N", 0.8333, 0.1667, 0.5358], ["Ga", 0.0, 0.5, 0.4936], ["Ga", 0.1667, 0.8333, 0.4936], ["Ga", 0.0, 0.0, 0.4936], ["Ga", 0.1667, 0.3333, 0.4936], ["Ga", 0.3333, 0.6667, 0.4936], ["Ga", 0.3333, 0.1667, 0.4936], ["Ga", 0.5, 0.5, 0.4936], ["Ga", 0.6667, 0.8333, 0.4936], ["Ga", 0.5, 0.0, 0.4936], ["Ga", 0.6667, 0.3333, 0.4936], ["Ga", 0.8333, 0.6667, 0.4936], ["Ga", 0.8333, 0.1667, 0.4936], ["N", 0.1667, 0.6667, 0.4797], ["N", 0.3333, 1.0, 0.4797], ["N", 0.1667, 0.1667, 0.4797], ["N", 0.3333, 0.5, 0.4797], ["N", 0.5, 0.8333, 0.4797], ["N", 0.5, 0.3333, 0.4797], ["N", 0.6667, 0.6667, 0.4797], ["N", 0.8333, 1.0, 0.4797], ["N", 0.6667, 0.1667, 0.4797], ["N", 0.8333, 0.5, 0.4797], ["N", 0.0, 0.8333, 0.4797], ["N", 1.0, 0.3333, 0.4797], ["Ga", 0.1667, 0.6667, 0.4375], ["Ga", 0.3333, 1.0, 0.4375], ["Ga", 0.1667, 0.1667, 0.4375], ["Ga", 0.3333, 0.5, 0.4375], ["Ga", 0.5, 0.8333, 0.4375], ["Ga", 0.5, 0.3333, 0.4375], ["Ga", 0.6667, 0.6667, 0.4375], ["Ga", 0.8333, 1.0, 0.4375], ["Ga", 0.6667, 0.1667, 0.4375], ["Ga", 0.8333, 0.5, 0.4375], ["Ga", 0.0, 0.8333, 0.4375], ["Ga", 1.0, 0.3333, 0.4375], ["N", 0.0, 0.5, 0.4237], ["N", 0.1667, 0.8333, 0.4237], ["N", 0.0, 0.0, 0.4237], ["N", 0.1667, 0.3333, 0.4237], ["N", 0.3333, 0.6667, 0.4237], ["N", 0.3333, 0.1667, 0.4237], ["N", 0.5, 0.5, 0.4237], ["N", 0.6667, 0.8333, 0.4237], ["N", 0.5, 0.0, 0.4237], ["N", 0.6667, 0.3333, 0.4237], ["N", 0.8333, 0.6667, 0.4237], ["N", 0.8333, 0.1667, 0.4237], ["Ga", 0.0, 0.5, 0.3814], ["Ga", 0.1667, 0.8333, 0.3814], ["Ga", 0.0, 0.0, 0.3814], ["Ga", 0.1667, 0.3333, 0.3814], ["Ga", 0.3333, 0.6667, 0.3814], ["Ga", 0.3333, 0.1667, 0.3814], ["Ga", 0.5, 0.5, 0.3814], ["Ga", 0.6667, 0.8333, 0.3814], ["Ga", 0.5, 0.0, 0.3814], ["Ga", 0.6667, 0.3333, 0.3814], ["Ga", 0.8333, 0.6667, 0.3814], ["Ga", 0.8333, 0.1667, 0.3814], ["N", 0.1667, 0.6667, 0.3676], ["N", 0.3333, 1.0, 0.3676], ["N", 0.1667, 0.1667, 0.3676], ["N", 0.3333, 0.5, 0.3676], ["N", 0.5, 0.8333, 0.3676], ["N", 0.5, 0.3333, 0.3676], ["N", 0.6667, 0.6667, 0.3676], ["N", 0.8333, 1.0, 0.3676], ["N", 0.6667, 0.1667, 0.3676], ["N", 0.8333, 0.5, 0.3676], ["N", 0.0, 0.8333, 0.3676], ["N", 1.0, 0.3333, 0.3676], ["H", 0.3333, 1.0, 0.3456], ["H", 0.1667, 0.1667, 0.3456], ["H", 0.3333, 0.5, 0.3456], ["H", 0.5, 0.8333, 0.3456], ["H", 0.6667, 0.6667, 0.3456], ["H", 0.6667, 0.1667, 0.3456], ["H", 0.8333, 0.5, 0.3456], ["H", 0.0, 0.8333, 0.3456], ["H", 1.0, 0.3333, 0.3456], ["Ga", 0.9957, 0.4954, 0.0014], ["Ga", 0.1663, 0.8281, 0.0002], ["Ga", 0.9983, 0.997, 0.0016], ["Ga", 0.1636, 0.33, 0.0], ["Ga", 0.3309, 0.6641, 0.0018], ["Ga", 0.3313, 0.1705, 0.0029], ["Ga", 0.5, 0.5004, 0.9999], ["Ga", 0.6649, 0.8353, 0.9991], ["Ga", 0.4969, 0.999, 0.0003], ["Ga", 0.661, 0.3301, 0.9995], ["Ga", 0.8342, 0.6674, 0.9979], ["Ga", 0.8283, 0.1633, 0.998], ["N", 0.1639, 0.6619, 0.0149], ["N", 0.3298, 0.999, 0.0135], ["N", 0.1616, 0.1638, 0.0152], ["N", 0.3313, 0.4967, 0.0136], ["N", 0.4971, 0.8326, 0.0141], ["N", 0.4993, 0.3358, 0.015], ["N", 0.6686, 0.6697, 0.0131], ["N", 0.8321, 0.9993, 0.0131], ["N", 0.6645, 0.166, 0.0136], ["N", 0.8296, 0.4984, 0.0129], ["N", 0.9997, 0.8304, 0.0134], ["N", 0.9951, 0.3278, 0.0132], ["Ga", 0.1664, 0.6661, 0.0566], ["Ga", 0.333, 0.9995, 0.056], ["Ga", 0.1659, 0.1664, 0.0568], ["Ga", 0.3333, 0.4991, 0.056], ["Ga", 0.5001, 0.8335, 0.0562], ["Ga", 0.5008, 0.3344, 0.0566], ["Ga", 0.6675, 0.6675, 0.0554], ["Ga", 0.8329, 0.0002, 0.0557], ["Ga", 0.6669, 0.167, 0.0557], ["Ga", 0.8325, 0.5, 0.0555], ["Ga", 0.9997, 0.8324, 0.0558], ["Ga", 0.999, 0.3319, 0.0557], ["N", 0.0, 0.5, 0.0699], ["N", 0.1667, 0.8333, 0.0699], ["N", 0.0, 0.0, 0.0699], ["N", 0.1667, 0.3333, 0.0699], ["N", 0.3333, 0.6667, 0.0699], ["N", 0.3333, 0.1667, 0.0699], ["N", 0.5, 0.5, 0.0699], ["N", 0.6667, 0.8333, 0.0699], ["N", 0.5, 0.0, 0.0699], ["N", 0.6667, 0.3333, 0.0699], ["N", 0.8333, 0.6667, 0.0699], ["N", 0.8333, 0.1667, 0.0699], ["Ga", 0.0, 0.5, 0.1121], ["Ga", 0.1667, 0.8333, 0.1121], ["Ga", 0.0, 0.0, 0.1121], ["Ga", 0.1667, 0.3333, 0.1121], ["Ga", 0.3333, 0.6667, 0.1121], ["Ga", 0.3333, 0.1667, 0.1121], ["Ga", 0.5, 0.5, 0.1121], ["Ga", 0.6667, 0.8333, 0.1121], ["Ga", 0.5, 0.0, 0.1121], ["Ga", 0.6667, 0.3333, 0.1121], ["Ga", 0.8333, 0.6667, 0.1121], ["Ga", 0.8333, 0.1667, 0.1121], ["N", 0.1667, 0.6667, 0.126], ["N", 0.3333, 1.0, 0.126], ["N", 0.1667, 0.1667, 0.126], ["N", 0.3333, 0.5, 0.126], ["N", 0.5, 0.8333, 0.126], ["N", 0.5, 0.3333, 0.126], ["N", 0.6667, 0.6667, 0.126], ["N", 0.8333, 1.0, 0.126], ["N", 0.6667, 0.1667, 0.126], ["N", 0.8333, 0.5, 0.126], ["N", 0.0, 0.8333, 0.126], ["N", 1.0, 0.3333, 0.126], ["Ga", 0.1667, 0.6667, 0.1682], ["Ga", 0.3333, 1.0, 0.1682], ["Ga", 0.1667, 0.1667, 0.1682], ["Ga", 0.3333, 0.5, 0.1682], ["Ga", 0.5, 0.8333, 0.1682], ["Ga", 0.5, 0.3333, 0.1682], ["Ga", 0.6667, 0.6667, 0.1682], ["Ga", 0.8333, 1.0, 0.1682], ["Ga", 0.6667, 0.1667, 0.1682], ["Ga", 0.8333, 0.5, 0.1682], ["Ga", 0.0, 0.8333, 0.1682], ["Ga", 1.0, 0.3333, 0.1682], ["N", 0.0, 0.5, 0.182], ["N", 0.1667, 0.8333, 0.182], ["N", 0.0, 0.0, 0.182], ["N", 0.1667, 0.3333, 0.182], ["N", 0.3333, 0.6667, 0.182], ["N", 0.3333, 0.1667, 0.182], ["N", 0.5, 0.5, 0.182], ["N", 0.6667, 0.8333, 0.182], ["N", 0.5, 0.0, 0.182], ["N", 0.6667, 0.3333, 0.182], ["N", 0.8333, 0.6667, 0.182], ["N", 0.8333, 0.1667, 0.182], ["Ga", 0.0, 0.5, 0.2243], ["Ga", 0.1667, 0.8333, 0.2243], ["Ga", 0.0, 0.0, 0.2243], ["Ga", 0.1667, 0.3333, 0.2243], ["Ga", 0.3333, 0.6667, 0.2243], ["Ga", 0.3333, 0.1667, 0.2243], ["Ga", 0.5, 0.5, 0.2243], ["Ga", 0.6667, 0.8333, 0.2243], ["Ga", 0.5, 0.0, 0.2243], ["Ga", 0.6667, 0.3333, 0.2243], ["Ga", 0.8333, 0.6667, 0.2243], ["Ga", 0.8333, 0.1667, 0.2243], ["N", 0.1667, 0.6667, 0.2381], ["N", 0.3333, 1.0, 0.2381], ["N", 0.1667, 0.1667, 0.2381], ["N", 0.3333, 0.5, 0.2381], ["N", 0.5, 0.8333, 0.2381], ["N", 0.5, 0.3333, 0.2381], ["N", 0.6667, 0.6667, 0.2381], ["N", 0.8333, 1.0, 0.2381], ["N", 0.6667, 0.1667, 0.2381], ["N", 0.8333, 0.5, 0.2381], ["N", 0.0, 0.8333, 0.2381], ["N", 1.0, 0.3333, 0.2381], ["H", 0.3333, 1.0, 0.2601], ["H", 0.1667, 0.1667, 0.2601], ["H", 0.3333, 0.5, 0.2601], ["H", 0.5, 0.8333, 0.2601], ["H", 0.6667, 0.6667, 0.2601], ["H", 0.6667, 0.1667, 0.2601], ["H", 0.8333, 0.5, 0.2601], ["H", 0.0, 0.8333, 0.2601], ["H", 1.0, 0.3333, 0.2601], ["O", 0.1612, 0.1632, 0.6909], ["Sc", 0.819, 0.5671, 0.8099], ["O", 0.9411, 0.0487, 0.7874], ["O", 0.5185, 0.8368, 0.6956], ["O", 0.0109, 0.491, 0.9611], ["O", 0.3464, 0.9422, 0.7991], ["O", 0.0042, 0.319, 0.6926], ["Sc", 0.6671, 0.502, 0.9405], ["O", 0.8537, 0.0115, 0.6959], ["Sc", 0.5184, 0.173, 0.6637], ["O", 0.2863, 0.8194, 0.7382], ["O", 0.6403, 0.8507, 0.9598], ["Sc", 0.9061, 0.0069, 0.88], ["O", 0.8571, 0.5203, 0.6913], ["O", 0.2208, 0.0281, 0.9233], ["O", 0.8783, 0.2714, 0.7581], ["O", 0.0787, 0.1748, 0.9047], ["Sc", 0.4448, 0.1451, 0.9374], ["O", 0.0064, 0.5365, 0.7397], ["Sc", 0.6223, 0.7569, 0.8135], ["Ta", 0.1564, 0.1485, 0.9402], ["O", 0.2778, 0.2186, 0.8083], ["O", 0.149, 0.9681, 0.758], ["Sc", 0.0292, 0.8283, 0.9332], ["O", 0.6044, 0.1469, 0.9131], ["Sc", 0.6721, 0.2626, 0.7797], ["Ta", 0.1546, 0.6221, 0.9397], ["O", 0.5054, 0.4964, 0.6472], ["Ta", 0.643, 0.0213, 0.9333], ["O", 0.0167, 0.9919, 0.9601], ["O", 0.6933, 0.3427, 0.7407], ["Sc", 0.0128, 0.5815, 0.8746], ["O", 0.5063, 0.3203, 0.6924], ["O", 0.7886, 0.1344, 0.9588], ["O", 0.5842, 0.4585, 0.8554], ["O", 0.7225, 0.1281, 0.8064], ["O", 0.3565, 0.0267, 0.6934], ["O", 0.8933, 0.7804, 0.7436], ["O", 0.337, 0.6535, 0.6467], ["O", 0.7695, 0.5052, 0.8999], ["Ta", 0.6215, 0.3497, 0.8811], ["Sc", 0.6692, 0.9996, 0.6718], ["Sc", 0.178, 0.0036, 0.6704], ["O", 0.1568, 0.7895, 0.9609], ["O", 0.4585, 0.7355, 0.843], ["O", 0.1727, 0.6444, 0.846], ["Ta", 0.2909, 0.5759, 0.8256], ["O", 0.7448, 0.8361, 0.8547], ["Sc", 0.4665, 0.3963, 0.8172], ["O", 0.1317, 0.3966, 0.8027], ["O", 0.5227, 0.5332, 0.9602], ["O", 0.3292, 0.1999, 0.9635], ["O", 0.026, 0.5242, 0.6438], ["O", 0.8487, 0.6516, 0.6447], ["Sc", 0.3436, 0.3363, 0.6741], ["Sc", 0.1617, 0.7733, 0.8147], ["O", 0.0209, 0.0197, 0.6467], ["O", 0.0047, 0.6825, 0.7863], ["Sc", 0.0642, 0.7386, 0.7376], ["Sc", 0.7724, 0.686, 0.8759], ["O", 0.4874, 0.8359, 0.9151], ["Sc", 0.7664, 0.0612, 0.7717], ["O", 0.5249, 0.0121, 0.645], ["O", 0.775, 0.7208, 0.8032], ["O", 0.4404, 0.182, 0.7664], ["O", 0.1502, 0.8315, 0.6452], ["O", 0.9225, 0.8461, 0.8977], ["O", 0.6045, 0.6682, 0.9022], ["Sc", 0.0825, 0.2019, 0.8128], ["O", 0.2531, 0.428, 0.8527], ["Ta", 0.9987, 0.1622, 0.6734], ["O", 0.1536, 0.6601, 0.6904], ["Ta", 0.0022, 0.6562, 0.667], ["O", 0.0745, 0.6949, 0.9111], ["O", 0.9716, 0.1689, 0.8498], ["O", 0.1161, 0.9355, 0.8145], ["Ta", 0.2761, 0.0615, 0.7866], ["O", 0.6529, 0.8357, 0.6464], ["O", 0.6585, 0.1676, 0.6946], ["Sc", 0.8253, 0.2548, 0.8387], ["O", 0.5836, 0.0613, 0.7545], ["O", 0.1526, 0.2942, 0.961], ["O", 0.3204, 0.6534, 0.9609], ["O", 0.4926, 0.0117, 0.9603], ["O", 0.6265, 0.4047, 0.7994], ["Sc", 0.4327, 0.8696, 0.7686], ["O", 0.8668, 0.4067, 0.8077], ["Sc", 0.0195, 0.4607, 0.7773], ["Sc", 0.9517, 0.8678, 0.7828], ["O", 0.2566, 0.6687, 0.7931], ["O", 0.3366, 0.4978, 0.691], ["O", 0.6051, 0.8538, 0.7802], ["O", 0.6747, 0.6617, 0.6924], ["O", 0.3357, 0.1656, 0.6455], ["Sc", 0.1772, 0.4997, 0.6711], ["O", 0.1727, 0.5191, 0.9091], ["O", 0.9014, 0.6385, 0.8497], ["O", 0.7449, 0.0003, 0.8994], ["O", 0.0297, 0.8173, 0.6946], ["O", 0.4842, 0.3068, 0.9088], ["Sc", 0.5025, 0.684, 0.9388], ["O", 0.6277, 0.3301, 0.9604], ["O", 0.8418, 0.6684, 0.9573], ["O", 0.1608, 0.3247, 0.6469], ["O", 0.9472, 0.3816, 0.872], ["O", 0.4465, 0.5583, 0.8069], ["Sc", 0.3415, 0.8373, 0.6967], ["Sc", 0.5234, 0.1792, 0.7251], ["Sc", 0.6732, 0.4956, 0.6721], ["O", 0.6513, 0.2364, 0.8561], ["Sc", 0.5098, 0.6713, 0.6716], ["O", 0.6619, 0.3448, 0.6435], ["Sc", 0.8568, 0.3578, 0.7184], ["Sc", 0.5771, 0.8118, 0.8799], ["O", 0.8513, 0.1444, 0.6462], ["Sc", 0.8471, 0.8207, 0.7057], ["Sc", 0.1041, 0.3483, 0.8822]]}, "structure_after_r2scan": {"lattice_angstrom": [[9.567, 5.524, 0.0], [-9.567, 5.524, 0.0], [0.0, 0.0, 46.323]], "sites_fractional": [["Ga", 0.004, 0.5011, 0.6039], ["Ga", 0.1694, 0.8337, 0.6051], ["Ga", 0.0019, 0.0003, 0.6068], ["Ga", 0.1691, 0.3322, 0.6061], ["Ga", 0.3369, 0.6669, 0.607], ["Ga", 0.3353, 0.1674, 0.6051], ["Ga", 0.5024, 0.4985, 0.6067], ["Ga", 0.6681, 0.8335, 0.607], ["Ga", 0.505, 0.9983, 0.6054], ["Ga", 0.6711, 0.3359, 0.6044], ["Ga", 0.8368, 0.667, 0.605], ["Ga", 0.8367, 0.1645, 0.6063], ["N", 0.1719, 0.6688, 0.5916], ["N", 0.3372, 0.0004, 0.5922], ["N", 0.1682, 0.1663, 0.5919], ["N", 0.3356, 0.4987, 0.5925], ["N", 0.5016, 0.8316, 0.5918], ["N", 0.5015, 0.3335, 0.5914], ["N", 0.6687, 0.6663, 0.5928], ["N", 0.8354, 0.998, 0.5921], ["N", 0.6722, 0.1677, 0.592], ["N", 0.8378, 0.5015, 0.591], ["N", 0.0024, 0.8351, 0.5919], ["N", 0.0023, 0.3324, 0.5923], ["Ga", 0.1683, 0.6675, 0.5497], ["Ga", 0.3341, 0.0001, 0.5499], ["Ga", 0.1666, 0.1666, 0.5499], ["Ga", 0.3337, 0.4999, 0.5503], ["Ga", 0.5, 0.8328, 0.55], ["Ga", 0.4999, 0.3337, 0.5496], ["Ga", 0.6666, 0.6668, 0.5503], ["Ga", 0.8334, 0.9993, 0.5501], ["Ga", 0.6677, 0.1667, 0.5499], ["Ga", 0.8339, 0.5003, 0.5492], ["Ga", 0.0002, 0.834, 0.5498], ["Ga", 0.0002, 0.3327, 0.5499], ["N", 0.0, 0.5, 0.5358], ["N", 0.1667, 0.8333, 0.5358], ["N", 0.0, 0.0, 0.5358], ["N", 0.1667, 0.3333, 0.5358], ["N", 0.3333, 0.6667, 0.5358], ["N", 0.3333, 0.1667, 0.5358], ["N", 0.5, 0.5, 0.5358], ["N", 0.6667, 0.8333, 0.5358], ["N", 0.5, 0.0, 0.5358], ["N", 0.6667, 0.3333, 0.5358], ["N", 0.8333, 0.6667, 0.5358], ["N", 0.8333, 0.1667, 0.5358], ["Ga", 0.0, 0.5, 0.4936], ["Ga", 0.1667, 0.8333, 0.4936], ["Ga", 0.0, 0.0, 0.4936], ["Ga", 0.1667, 0.3333, 0.4936], ["Ga", 0.3333, 0.6667, 0.4936], ["Ga", 0.3333, 0.1667, 0.4936], ["Ga", 0.5, 0.5, 0.4936], ["Ga", 0.6667, 0.8333, 0.4936], ["Ga", 0.5, 0.0, 0.4936], ["Ga", 0.6667, 0.3333, 0.4936], ["Ga", 0.8333, 0.6667, 0.4936], ["Ga", 0.8333, 0.1667, 0.4936], ["N", 0.1667, 0.6667, 0.4797], ["N", 0.3333, 1.0, 0.4797], ["N", 0.1667, 0.1667, 0.4797], ["N", 0.3333, 0.5, 0.4797], ["N", 0.5, 0.8333, 0.4797], ["N", 0.5, 0.3333, 0.4797], ["N", 0.6667, 0.6667, 0.4797], ["N", 0.8333, 1.0, 0.4797], ["N", 0.6667, 0.1667, 0.4797], ["N", 0.8333, 0.5, 0.4797], ["N", 0.0, 0.8333, 0.4797], ["N", 1.0, 0.3333, 0.4797], ["Ga", 0.1667, 0.6667, 0.4375], ["Ga", 0.3333, 1.0, 0.4375], ["Ga", 0.1667, 0.1667, 0.4375], ["Ga", 0.3333, 0.5, 0.4375], ["Ga", 0.5, 0.8333, 0.4375], ["Ga", 0.5, 0.3333, 0.4375], ["Ga", 0.6667, 0.6667, 0.4375], ["Ga", 0.8333, 1.0, 0.4375], ["Ga", 0.6667, 0.1667, 0.4375], ["Ga", 0.8333, 0.5, 0.4375], ["Ga", 0.0, 0.8333, 0.4375], ["Ga", 1.0, 0.3333, 0.4375], ["N", 0.0, 0.5, 0.4237], ["N", 0.1667, 0.8333, 0.4237], ["N", 0.0, 0.0, 0.4237], ["N", 0.1667, 0.3333, 0.4237], ["N", 0.3333, 0.6667, 0.4237], ["N", 0.3333, 0.1667, 0.4237], ["N", 0.5, 0.5, 0.4237], ["N", 0.6667, 0.8333, 0.4237], ["N", 0.5, 0.0, 0.4237], ["N", 0.6667, 0.3333, 0.4237], ["N", 0.8333, 0.6667, 0.4237], ["N", 0.8333, 0.1667, 0.4237], ["Ga", 0.0, 0.5, 0.3814], ["Ga", 0.1667, 0.8333, 0.3814], ["Ga", 0.0, 0.0, 0.3814], ["Ga", 0.1667, 0.3333, 0.3814], ["Ga", 0.3333, 0.6667, 0.3814], ["Ga", 0.3333, 0.1667, 0.3814], ["Ga", 0.5, 0.5, 0.3814], ["Ga", 0.6667, 0.8333, 0.3814], ["Ga", 0.5, 0.0, 0.3814], ["Ga", 0.6667, 0.3333, 0.3814], ["Ga", 0.8333, 0.6667, 0.3814], ["Ga", 0.8333, 0.1667, 0.3814], ["N", 0.1667, 0.6667, 0.3676], ["N", 0.3333, 1.0, 0.3676], ["N", 0.1667, 0.1667, 0.3676], ["N", 0.3333, 0.5, 0.3676], ["N", 0.5, 0.8333, 0.3676], ["N", 0.5, 0.3333, 0.3676], ["N", 0.6667, 0.6667, 0.3676], ["N", 0.8333, 1.0, 0.3676], ["N", 0.6667, 0.1667, 0.3676], ["N", 0.8333, 0.5, 0.3676], ["N", 0.0, 0.8333, 0.3676], ["N", 1.0, 0.3333, 0.3676], ["H", 0.3333, 1.0, 0.3456], ["H", 0.1667, 0.1667, 0.3456], ["H", 0.3333, 0.5, 0.3456], ["H", 0.5, 0.8333, 0.3456], ["H", 0.6667, 0.6667, 0.3456], ["H", 0.6667, 0.1667, 0.3456], ["H", 0.8333, 0.5, 0.3456], ["H", 0.0, 0.8333, 0.3456], ["H", 1.0, 0.3333, 0.3456], ["Ga", 0.9955, 0.4971, 0.0012], ["Ga", 0.1658, 0.8298, 0.0003], ["Ga", 0.9977, 0.9986, 0.0015], ["Ga", 0.1634, 0.3316, 0.9997], ["Ga", 0.3301, 0.6657, 0.0014], ["Ga", 0.3311, 0.1726, 0.0029], ["Ga", 0.4993, 0.5024, 0.9999], ["Ga", 0.6647, 0.8374, 0.9988], ["Ga", 0.4969, 0.0012, 0.9997], ["Ga", 0.6606, 0.3323, 0.9994], ["Ga", 0.8334, 0.6689, 0.998], ["Ga", 0.828, 0.1653, 0.9976], ["N", 0.1636, 0.6635, 0.0148], ["N", 0.3301, 0.001, 0.0134], ["N", 0.1611, 0.1654, 0.0152], ["N", 0.3306, 0.4985, 0.0135], ["N", 0.4966, 0.8343, 0.0137], ["N", 0.4989, 0.3378, 0.0151], ["N", 0.6682, 0.6719, 0.013], ["N", 0.8318, 0.0013, 0.0129], ["N", 0.6643, 0.1676, 0.0134], ["N", 0.8297, 0.5002, 0.013], ["N", 0.9993, 0.8322, 0.0134], ["N", 0.9949, 0.3294, 0.0131], ["Ga", 0.1664, 0.6662, 0.0565], ["Ga", 0.3331, 0.9998, 0.0559], ["Ga", 0.1658, 0.1667, 0.0567], ["Ga", 0.3331, 0.4994, 0.0559], ["Ga", 0.5, 0.8338, 0.0559], ["Ga", 0.5007, 0.3347, 0.0565], ["Ga", 0.6674, 0.6678, 0.0553], ["Ga", 0.8327, 0.0004, 0.0556], ["Ga", 0.6668, 0.1672, 0.0555], ["Ga", 0.8324, 0.5002, 0.0555], ["Ga", 0.9995, 0.8325, 0.0558], ["Ga", 0.999, 0.332, 0.0555], ["N", 0.0, 0.5, 0.0699], ["N", 0.1667, 0.8333, 0.0699], ["N", 0.0, 0.0, 0.0699], ["N", 0.1667, 0.3333, 0.0699], ["N", 0.3333, 0.6667, 0.0699], ["N", 0.3333, 0.1667, 0.0699], ["N", 0.5, 0.5, 0.0699], ["N", 0.6667, 0.8333, 0.0699], ["N", 0.5, 0.0, 0.0699], ["N", 0.6667, 0.3333, 0.0699], ["N", 0.8333, 0.6667, 0.0699], ["N", 0.8333, 0.1667, 0.0699], ["Ga", 0.0, 0.5, 0.1121], ["Ga", 0.1667, 0.8333, 0.1121], ["Ga", 0.0, 0.0, 0.1121], ["Ga", 0.1667, 0.3333, 0.1121], ["Ga", 0.3333, 0.6667, 0.1121], ["Ga", 0.3333, 0.1667, 0.1121], ["Ga", 0.5, 0.5, 0.1121], ["Ga", 0.6667, 0.8333, 0.1121], ["Ga", 0.5, 0.0, 0.1121], ["Ga", 0.6667, 0.3333, 0.1121], ["Ga", 0.8333, 0.6667, 0.1121], ["Ga", 0.8333, 0.1667, 0.1121], ["N", 0.1667, 0.6667, 0.126], ["N", 0.3333, 1.0, 0.126], ["N", 0.1667, 0.1667, 0.126], ["N", 0.3333, 0.5, 0.126], ["N", 0.5, 0.8333, 0.126], ["N", 0.5, 0.3333, 0.126], ["N", 0.6667, 0.6667, 0.126], ["N", 0.8333, 1.0, 0.126], ["N", 0.6667, 0.1667, 0.126], ["N", 0.8333, 0.5, 0.126], ["N", 0.0, 0.8333, 0.126], ["N", 1.0, 0.3333, 0.126], ["Ga", 0.1667, 0.6667, 0.1682], ["Ga", 0.3333, 1.0, 0.1682], ["Ga", 0.1667, 0.1667, 0.1682], ["Ga", 0.3333, 0.5, 0.1682], ["Ga", 0.5, 0.8333, 0.1682], ["Ga", 0.5, 0.3333, 0.1682], ["Ga", 0.6667, 0.6667, 0.1682], ["Ga", 0.8333, 1.0, 0.1682], ["Ga", 0.6667, 0.1667, 0.1682], ["Ga", 0.8333, 0.5, 0.1682], ["Ga", 0.0, 0.8333, 0.1682], ["Ga", 1.0, 0.3333, 0.1682], ["N", 0.0, 0.5, 0.182], ["N", 0.1667, 0.8333, 0.182], ["N", 0.0, 0.0, 0.182], ["N", 0.1667, 0.3333, 0.182], ["N", 0.3333, 0.6667, 0.182], ["N", 0.3333, 0.1667, 0.182], ["N", 0.5, 0.5, 0.182], ["N", 0.6667, 0.8333, 0.182], ["N", 0.5, 0.0, 0.182], ["N", 0.6667, 0.3333, 0.182], ["N", 0.8333, 0.6667, 0.182], ["N", 0.8333, 0.1667, 0.182], ["Ga", 0.0, 0.5, 0.2243], ["Ga", 0.1667, 0.8333, 0.2243], ["Ga", 0.0, 0.0, 0.2243], ["Ga", 0.1667, 0.3333, 0.2243], ["Ga", 0.3333, 0.6667, 0.2243], ["Ga", 0.3333, 0.1667, 0.2243], ["Ga", 0.5, 0.5, 0.2243], ["Ga", 0.6667, 0.8333, 0.2243], ["Ga", 0.5, 0.0, 0.2243], ["Ga", 0.6667, 0.3333, 0.2243], ["Ga", 0.8333, 0.6667, 0.2243], ["Ga", 0.8333, 0.1667, 0.2243], ["N", 0.1667, 0.6667, 0.2381], ["N", 0.3333, 1.0, 0.2381], ["N", 0.1667, 0.1667, 0.2381], ["N", 0.3333, 0.5, 0.2381], ["N", 0.5, 0.8333, 0.2381], ["N", 0.5, 0.3333, 0.2381], ["N", 0.6667, 0.6667, 0.2381], ["N", 0.8333, 1.0, 0.2381], ["N", 0.6667, 0.1667, 0.2381], ["N", 0.8333, 0.5, 0.2381], ["N", 0.0, 0.8333, 0.2381], ["N", 1.0, 0.3333, 0.2381], ["H", 0.3333, 1.0, 0.2601], ["H", 0.1667, 0.1667, 0.2601], ["H", 0.3333, 0.5, 0.2601], ["H", 0.5, 0.8333, 0.2601], ["H", 0.6667, 0.6667, 0.2601], ["H", 0.6667, 0.1667, 0.2601], ["H", 0.8333, 0.5, 0.2601], ["H", 0.0, 0.8333, 0.2601], ["H", 1.0, 0.3333, 0.2601], ["O", 0.1634, 0.1635, 0.6908], ["Sc", 0.8258, 0.5687, 0.8099], ["O", 0.9461, 0.0531, 0.7887], ["O", 0.5192, 0.8364, 0.6955], ["O", 0.0087, 0.4944, 0.961], ["O", 0.3536, 0.9462, 0.7992], ["O", 0.0065, 0.3187, 0.6922], ["Sc", 0.6639, 0.5052, 0.9403], ["O", 0.856, 0.0105, 0.6957], ["Sc", 0.5212, 0.1733, 0.6639], ["O", 0.2868, 0.8192, 0.7388], ["O", 0.6419, 0.8564, 0.9595], ["Sc", 0.9048, 0.0053, 0.8798], ["O", 0.8585, 0.5189, 0.6912], ["O", 0.2194, 0.0313, 0.9233], ["O", 0.8822, 0.2669, 0.757], ["O", 0.0755, 0.1732, 0.9048], ["Sc", 0.442, 0.1486, 0.9374], ["O", 0.0063, 0.5351, 0.7398], ["Sc", 0.6259, 0.7558, 0.8138], ["Ta", 0.1538, 0.1493, 0.9403], ["O", 0.2834, 0.221, 0.8098], ["O", 0.1549, 0.976, 0.7588], ["Sc", 0.0232, 0.8282, 0.9334], ["O", 0.6083, 0.1573, 0.9125], ["Sc", 0.6688, 0.2607, 0.7802], ["Ta", 0.1521, 0.6261, 0.9397], ["O", 0.5072, 0.4962, 0.6472], ["Ta", 0.6446, 0.0266, 0.9327], ["O", 0.0136, 0.9937, 0.9602], ["O", 0.696, 0.341, 0.741], ["Sc", 0.0186, 0.5836, 0.8751], ["O", 0.5092, 0.3204, 0.6925], ["O", 0.79, 0.1394, 0.9584], ["O", 0.589, 0.4546, 0.8579], ["O", 0.7234, 0.1294, 0.8059], ["O", 0.3593, 0.0273, 0.6936], ["O", 0.8984, 0.7851, 0.7444], ["O", 0.3394, 0.6515, 0.6464], ["O", 0.7701, 0.5043, 0.9015], ["Ta", 0.6262, 0.3421, 0.8833], ["Sc", 0.6708, 0.9987, 0.6719], ["Sc", 0.1799, 0.0031, 0.6707], ["O", 0.1549, 0.7924, 0.9611], ["O", 0.461, 0.7353, 0.8436], ["O", 0.1746, 0.6438, 0.8456], ["Ta", 0.2945, 0.5753, 0.8257], ["O", 0.7449, 0.8345, 0.8553], ["Sc", 0.4726, 0.3954, 0.8198], ["O", 0.1387, 0.4006, 0.8022], ["O", 0.5206, 0.5376, 0.9605], ["O", 0.3276, 0.2014, 0.9637], ["O", 0.0279, 0.5246, 0.6437], ["O", 0.8516, 0.6522, 0.6448], ["Sc", 0.346, 0.3358, 0.6742], ["Sc", 0.1709, 0.7761, 0.8145], ["O", 0.0232, 0.0198, 0.6466], ["O", 0.0128, 0.6883, 0.7863], ["Sc", 0.0658, 0.7374, 0.7389], ["Sc", 0.7707, 0.6806, 0.876], ["O", 0.4897, 0.8421, 0.915], ["Sc", 0.7695, 0.0612, 0.7717], ["O", 0.528, 0.0131, 0.6449], ["O", 0.782, 0.7238, 0.8043], ["O", 0.4458, 0.1845, 0.7672], ["O", 0.1517, 0.8315, 0.6452], ["O", 0.9198, 0.8445, 0.898], ["O", 0.6033, 0.6687, 0.9029], ["Sc", 0.0891, 0.2071, 0.8138], ["O", 0.2478, 0.4249, 0.853], ["Ta", 0.0004, 0.1614, 0.6732], ["O", 0.1567, 0.6596, 0.6903], ["Ta", 0.0048, 0.6564, 0.6672], ["O", 0.0743, 0.701, 0.9113], ["O", 0.9704, 0.1705, 0.8501], ["O", 0.123, 0.937, 0.8151], ["Ta", 0.281, 0.0648, 0.7877], ["O", 0.6542, 0.8355, 0.6463], ["O", 0.6616, 0.1686, 0.6947], ["Sc", 0.8241, 0.2545, 0.8383], ["O", 0.5855, 0.0603, 0.7544], ["O", 0.1522, 0.2974, 0.9608], ["O", 0.3191, 0.6571, 0.9606], ["O", 0.4936, 0.0165, 0.9598], ["O", 0.6307, 0.4072, 0.8005], ["Sc", 0.4362, 0.8685, 0.769], ["O", 0.8693, 0.4057, 0.8069], ["Sc", 0.0172, 0.4496, 0.7762], ["Sc", 0.958, 0.8729, 0.7838], ["O", 0.2725, 0.6771, 0.7936], ["O", 0.3392, 0.4977, 0.691], ["O", 0.6104, 0.8549, 0.7807], ["O", 0.6782, 0.6628, 0.6923], ["O", 0.3378, 0.1651, 0.6455], ["Sc", 0.1796, 0.4993, 0.6711], ["O", 0.1644, 0.5226, 0.9083], ["O", 0.901, 0.6347, 0.8504], ["O", 0.7459, 0.0048, 0.8993], ["O", 0.0317, 0.8166, 0.6949], ["O", 0.4833, 0.3092, 0.9094], ["Sc", 0.5021, 0.6883, 0.9387], ["O", 0.6261, 0.3348, 0.9606], ["O", 0.8395, 0.6714, 0.9576], ["O", 0.163, 0.3244, 0.6468], ["O", 0.9424, 0.3817, 0.8718], ["O", 0.4517, 0.5564, 0.8086], ["Sc", 0.3422, 0.837, 0.6972], ["Sc", 0.5248, 0.1778, 0.7253], ["Sc", 0.6756, 0.4961, 0.6722], ["O", 0.6487, 0.2354, 0.855], ["Sc", 0.5119, 0.6712, 0.6719], ["O", 0.6628, 0.345, 0.6435], ["Sc", 0.8569, 0.3558, 0.7176], ["Sc", 0.5782, 0.8123, 0.8799], ["O", 0.8531, 0.1443, 0.646], ["Sc", 0.8503, 0.8208, 0.7061], ["Sc", 0.0971, 0.346, 0.8823]]}, "definitions": "The barrier for holes is the channel's valence edge less the insulator's, and that for electrons is the insulator's conduction edge less the channel's. By our own rule, the glass's valence edge passes over one filled level for every 20 anions, which in oxides usually puts it 0.2 to 0.7 eV under the highest, and with nitrogen can put it further. Its conduction edge passes over up to as many empty levels that are spread over fewer than ten atoms.", "run_times": ["r²SCAN and HSE06 on the channel's crystal (4 atoms): 11 s on 16 vCPUs (Intel Xeon).", "melt, quench and vibrations of the glass with PET-MAD, 6 runs (108 atoms): 968 to 3,310 s each on 4 vCPUs (AMD EPYC, Intel Xeon).", "r²SCAN relaxation of the glass in the DFT code, 6 runs (108 atoms): 245 to 1,300 s each on 16 vCPUs (AMD EPYC, Intel Xeon).", "levels of the glass in the DFT code, once with HSE06 and twice with dielectric-dependent PBE0, 6 runs (108 atoms): 256 to 630 s each on 16 vCPUs (AMD EPYC, Intel Xeon).", "melt and quench of the insulator on the channel with PET-MAD, 10 runs (285 atoms): 604 to 3,430 s each on 16 vCPUs (AMD EPYC, Intel Xeon).", "r²SCAN relaxation of the stack in the DFT code, 10 runs (375 atoms): 436 to 1,107 s each on 16 vCPUs (AMD EPYC, Intel Xeon)."]}